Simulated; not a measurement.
{"defect": "interstitial Ga", "place": "0.9 Å into the amorphous InGaZnO₄ from interface 2, amorphous InGaZnO₄ over amorphous SiO₂", "stack": "amorphous SiO₂ on amorphous InGaZnO₄ (model 2)", "series": ["interstitial Ga in a stack of amorphous SiO₂ on amorphous InGaZnO₄ (model 2), by its depth at interface 2, amorphous InGaZnO₄ over amorphous SiO₂"], "model": "The clean cell has 245 atoms and is 11.0 × 11.0 Å in the plane. It repeats 14 Å of amorphous InGaZnO₄ and 13 Å of amorphous SiO₂, with no vacuum. The periodic stack has 14 Å of amorphous InGaZnO₄ and 13 Å of amorphous SiO₂, with two abrupt interfaces and no hydrogen. Both glasses were melted and quenched together, with walls to keep their cations from mixing, on the learned potential NEP89, and then annealed on the learned potential PET-MAD, while a restraint kept the layers from polarising along the normal. This one was chosen from 8 that r²SCAN relaxed, by their energies, gaps, built-in fields and odd coordinations. r²SCAN aged it by keeping whichever of 280 local disturbances lowered it, and relaxed its atoms and its period at a fixed area. It is one model of many possible local structures.", "method": "Plane-wave PAW DFT in our DFT code, with waves that fade out about a cutoff of 510 eV and end at 561, the one k-point (¼, ¼, ¼) and 0.01 eV of Gaussian smearing. The meta-GGA r²SCAN and the screened hybrid HSE06 each relaxed all the atoms, at a fixed lattice. The learned potential PET-MAD, which knows no charge, relaxed 82 starts near this site and proposed 32 forms. Rough neutral single points, and then the relaxed states' orbitals, suggested which charges could be stable with the Fermi level between about -0.2 and 2.9 eV on HSE06's scale below. No charge past ±4 was tried, nor past ±2 in a cell that differs from the clean one only by an O atom or an added H. r²SCAN relaxed the likeliest forms, and some that were built by rule, with the charge +3, +2, +1 or 0. In each charge that it held, it also relaxed any new form among the lowest two that another learned potential found from those forms and 32 or more distortions. That search had two rounds, whose starts and forms are counted together, repeats included. The second had more and other distortions, and handed up to twice as many forms to r²SCAN. In the end, in the model of the images, one Gaussian and its dipole were replaced, unless that gave a lower energy, by three Gaussian charges of either sign, at the defect's centre and 4 Å above and below it, which add up to its own and are fitted to the far atoms' potential. The forms were then ranked again. HSE06 relaxed the lowest of them and further starts, with the charge +3, +2, +1 or 0. Each charge's lowest state was then solved again, in every functional, with a free spin and a search for lower electronic states. A charge counts only if it stays at the defect. Its periodic images are removed by this study's own solution of Komsa and Pasquarello's model, with a Gaussian charge and a fitted dipole between layers of calculated permittivity, lined up at the far atoms. As a check, HSE06 relaxed each state again in a cell of twice the area, without that search. A layer's band edges are calculated apart, in the same functional on a k-mesh, and lined up by the potential at its inner atoms. They are the bulk material's, and lack a thin layer's confinement, though a monolayer's are those of the lone sheet. A crystal's have r²SCAN's shift from spin–orbit coupling, which nothing else has, and a glass's lie in the tails of its bands. No energy has vibrations or temperature.", "known_errors": "Against 10 measured levels of dangling bonds at Si and SiC under SiO₂, HSE06 was 0.58 eV off on average (28% of the gap). That failed our check, as it did no better between like cases than predicting no change. On Si its +1/0 levels were on average 0.31 eV too low (28%), and its 0/−1 levels 0.13 eV too high (12%). On SiC those of a C adatom over a second-layer C, which may not be the measured centre, were 2.01 eV too high (62%). Against 46 measured levels of main-group defects in bulk crystals, placed in the middle of such stacks' channels, HSE06 gave a value for 43, and was 0.13 eV off on average (7% of the gap). That missed our marks, but beat predicting no change between like cases. Against 24 measured levels of transition metals placed likewise, HSE06 was 0.18 eV off on average (13% of the gap). That passed our check. Against 9 measured levels in insulators, which are less surely assigned, HSE06 gave a value for 7, and was 0.54 eV off on average (8% of the insulator's calculated gap), mostly too low. That missed our marks, but beat predicting no change between like cases. Against 36 measured valence offsets at insulators, HSE06 was 0.73 eV off on average (36% of their size), mostly too low. That missed our marks, but beat predicting no change between like cases. HSE06's isotropic hyperfine couplings were a median of 22% from 9 measured ones. That missed our marks, but beat predicting no change between like cases. This stack's HSE06 barrier for holes from amorphous InGaZnO₄ into amorphous SiO₂, as a mean over its interfaces, is 0.48 eV (30%) under one laboratory's measurement. A 4×4 k-mesh moved r²SCAN's formation energies of seven defects by up to 0.03 eV (about 1%) in a stack on Si that is 12 Å wide, and a Si vacancy's by 0.18 eV (about 5%) in one of 11 Å. The search for forms had one round unless the method says two, and it can miss a lower one, above all in a glass. After one round, a harder search put some charge over 0.1 eV lower in r²SCAN in 18 of 70 random defects, by 0.55 eV on average (19% of those formation energies) and up to 1.3. After two, a third round did so in 8 of 50 others, by 0.47 eV on average (23% of those formation energies) and up to 1.0. A state with fewer than two unpaired electrons had our DFT code's light search for lower electronic states, and its standard one lowered none of 180 such states. In 139 defects, VASP's r²SCAN levels on the same structures differed by 0.02 eV on average (0.8% of the first layer's HSE06 gap).", "notes": ["In HSE06 these atoms have left their sites in the clean stack, by up to 1.9 Å: in charge +1, O101 and O223. The energies and levels of such a charge include that rearrangement.", "In charge +2 the atoms ended in different forms in HSE06 and r²SCAN, so part of their difference is one of structure.", "A cell of twice the area moves HSE06's energy of charge +3 by +0.38 eV, so the values aren't converged to better than that.", "In a cell of twice the area, charge +2 relaxed to other bonds, which is part of its change there.", "A level within about 1 eV of an edge of amorphous InGaZnO₄ may be that of a carrier which the glass traps by itself, beside the defect.", "In charge +2 it lies 2.1 Å into the amorphous InGaZnO₄ from interface 2, amorphous InGaZnO₄ over amorphous SiO₂.", "At a level outside the gap of amorphous InGaZnO₄, one of the two charges would in time give its carrier to those bands. It stays at the defect here, since this thin cell's gap is wider or its own atoms hold it."], "conventions": "Edges, levels and orbitals count from each functional's own valence edge of amorphous InGaZnO₄, where that layer comes nearest to the defect. A formation energy has the Fermi level there, and exchanges atoms with α-Ga. A solid element has its r²SCAN structure, a dense k-mesh, and no spin unless it's Cr, Mn, Fe, Co or Ni. A hybrid's energy for a metal is a doubtful zero, as the program often warned there of an unstable state, and its search lowered Co and Ni by 0.1 to 0.3 eV an atom. Atoms keep their numbers in the clean stack. The near atoms' places count from the defect's centre, with z across the layers. Each is at its periodic image nearest that, so a bond may cross the cell's edge. An IAO charge is an atom's charge in our DFT code's intrinsic atomic orbitals. A distortion includes any shift of whole layers against each other, which so small a cell can exaggerate.", "band_edges_eV": {"HSE06": {"amorphous InGaZnO₄": {"valence": 0.0, "conduction": 2.62}, "amorphous SiO₂": {"valence": -0.73, "conduction": 6.74}}, "HISS": {"amorphous InGaZnO₄": {"valence": 0.0, "conduction": 3.55}, "amorphous SiO₂": {"valence": -0.88, "conduction": 7.67}}, "TASK": {"amorphous InGaZnO₄": {"valence": 0.0, "conduction": 2.47}, "amorphous SiO₂": {"valence": -0.94, "conduction": 7.56}}, "r²SCAN": {"amorphous InGaZnO₄": {"valence": 0.0}, "amorphous SiO₂": {"valence": -0.71, "conduction": 5.66}}}, "lowest held charges as the Fermi level rises through the gap of amorphous InGaZnO₄": {"HSE06": ["+3"], "HISS": ["+3", "+1"], "TASK": ["+3", "+1"], "r²SCAN": ["+3"]}, "charge_transition_levels": [{"charges": "+3/+2", "against amorphous InGaZnO₄": {"over the conduction edge": ["HSE06", "HISS", "TASK", "r²SCAN"]}, "in_HSE06": {"both_charges_can_be_the_lowest": false, "mass_weighted_distortion_angstrom_root_u": 38.3, "note": "The two charges differ in their bonds, so the distortion and any relaxation energy include that rebonding, which may have a barrier.", "from the edges of amorphous InGaZnO₄, eV": {"under_conduction": -1.63}, "from the edges of amorphous SiO₂, eV": {"over_valence": 4.99, "under_conduction": 2.49}, "at the fixed atoms of charge +2": {"vertical_level_eV": 1.18, "relaxation_energy_eV": 3.07}, "eV in a cell of twice the area": 4.01}}, {"charges": "+3/+1", "eV": {"HSE06": 2.69, "HISS": 3.23, "TASK": 1.74, "r²SCAN": 1.82}, "against amorphous InGaZnO₄": {"over the conduction edge": ["HSE06", "r²SCAN"], "in the gap": ["HISS", "TASK"]}, "in_HSE06": {"both_charges_can_be_the_lowest": true, "mass_weighted_distortion_angstrom_root_u": 26.6, "note": "The two charges differ in their bonds, so the distortion and any relaxation energy include that rebonding, which may have a barrier.", "from the edges of amorphous InGaZnO₄, eV": {"over_valence": 2.69, "under_conduction": -0.07}, "from the edges of amorphous SiO₂, eV": {"over_valence": 3.42, "under_conduction": 4.05}, "eV in a cell of twice the area": 2.53}}, {"charges": "+2/+1", "against amorphous InGaZnO₄": {"in the gap": ["HSE06", "HISS", "r²SCAN"], "under the valence edge": ["TASK"]}, "in_HSE06": {"both_charges_can_be_the_lowest": false, "mass_weighted_distortion_angstrom_root_u": 31.2, "note": "The two charges differ in their bonds, so the distortion and any relaxation energy include that rebonding, which may have a barrier.", "from the edges of amorphous InGaZnO₄, eV": {"under_conduction": 1.5}, "from the edges of amorphous SiO₂, eV": {"over_valence": 1.86, "under_conduction": 5.61}, "eV in a cell of twice the area": 1.05}}], "charge_states": [{"charge": "+3", "formation_energy_eV": {"HSE06": -7.37, "HISS": -8.86, "r²SCAN": -5.0}, "in_HSE06": {"net_spin_moment_mu_B": 0, "atoms": [{"atom": "Ga246", "bonds_angstrom": {"O219": 1.876, "O74": 1.878, "O101": 1.909, "O231": 2.03, "O223": 2.054}, "iao_charge": 1.1}, {"atom": "Ga2", "bonds_angstrom": {"O73": 1.849, "O133": 1.881, "O68": 1.96, "O225": 1.992, "O84": 2.282}, "iao_charge": 1.04, "iao_charge_in_the_clean_stack": 1.02}, {"atom": "O231", "bonds_angstrom": {"Ga10": 1.933, "Ga246": 2.03, "In39": 2.242, "In21": 2.406}, "bond_angles_degrees": [84.4, 91.3, 94.3, 117.2, 131.2, 140.9], "iao_charge": -0.81, "iao_charge_in_the_clean_stack": -0.78}, {"atom": "Ga12", "bonds_angstrom": {"O77": 1.823, "O127": 1.856, "O122": 1.864, "O86": 1.919}, "bond_angles_degrees": [89.3, 95.6, 101.7, 103.0, 121.8, 149.0], "iao_charge": 1.07, "iao_charge_in_the_clean_stack": 1.05}, {"atom": "O80", "bonds_angstrom": {"Ga1": 1.852, "Ga3": 1.897, "Zn55": 1.969}, "bond_angles_degrees": [97.0, 121.0, 128.1], "iao_charge": -0.9, "iao_charge_in_the_clean_stack": -0.8}, {"atom": "Ga16", "bonds_angstrom": {"O230": 1.829, "O239": 1.858, "O179": 1.887, "O178": 1.891}, "bond_angles_degrees": [95.2, 95.9, 103.1, 107.8, 112.6, 135.4], "iao_charge": 1.06, "iao_charge_in_the_clean_stack": 1.05}, {"atom": "O129", "bonds_angstrom": {"Ga18": 1.862, "Ga14": 1.987, "In21": 2.26}, "bond_angles_degrees": [107.5, 122.5, 130.0], "iao_charge": -0.8, "iao_charge_in_the_clean_stack": -0.81}, {"atom": "In31", "bonds_angstrom": {"O68": 2.079, "O198": 2.196, "O124": 2.23, "O217": 2.27, "O227": 2.383, "O101": 2.419}, "iao_charge": 1.28, "iao_charge_in_the_clean_stack": 1.27}], "new_bonds_angstrom": {"Ga2–O133": 1.88, "In21–O129": 2.26, "In26–O236": 2.5, "In31–O198": 2.2, "In31–O227": 2.38, "In37–O66": 2.46, "In40–O78": 2.28, "Zn55–O80": 1.97, "Zn59–O131": 2.19, "O74–Ga246": 1.88, "O100–Si161": 1.75, "O101–Ga246": 1.91, "O219–Ga246": 1.88, "O223–Ga246": 2.05, "O231–Ga246": 2.03}, "broken_bonds_angstrom": {"Ga2–O231": 2.71, "Ga12–O80": 2.68, "Ga16–O129": 2.78, "In31–O100": 2.54, "In38–O65": 2.55, "In40–O214": 2.8, "Zn55–O133": 3.03, "Zn59–O109": 2.53}, "largest_move_of_a_host_atom_angstrom": {"within 5 Å": 0.97, "beyond": 0.7}, "included_correction_for_periodic_images_eV": 0.72, "near_atoms_angstrom": {"Ga246": [0.66, 0.32, 0.65], "O223": [0.34, -0.49, -1.21], "O219": [-0.56, -0.83], "O74": [-0.48, 1.79, 0.89], "O101": [2.39, -0.02, -0.08], "Si148": [-1.1, -0.58, -2.05], "O125": [-1.95, 0.75, -1.77], "Si161": [2.05, -0.81, -1.64], "Zn41": [-2.07, -1.74, 0.76], "O231": [1.71, 0.72, 2.34], "O61": [-1.93, -1.87, -1.36], "In37": [-1.69, 0.88, 2.53], "O217": [1.93, 2.85, 0.08], "Zn49": [0.29, -1.87, 3.01], "O139": [-3.33, -0.24, 1.31], "In21": [0.97, 2.98], "O199": [-0.75, -0.83, -3.59], "O201": [1.69, -1.53, -3.09], "In39": [3.4, -0.66, 1.82], "O178": [-0.12, 2.16, 3.64], "In31": [3.9, 1.84, -0.43], "Ga10": [1.17, 0.79], "O68": [4.48, 1.25, 1.48], "O129": [-0.62, 4.54, 2.38], "O198": [3.48, 3.62, -1.64], "O225": [2.96, 3.61, 2.49], "Ga18": [0.21, -4.79, 2.31], "Ga2": [3.94, 2.02, 3.19], "O133": [2.62, 2.15, 4.53], "O124": [-5.44, 0.72, -1.41], "Ga14": [-2.56, 4.33, 2.71], "O84": [4.56, -0.13, 3.64], "Ga16": [-0.69, 3.42, 4.92], "O239": [-2.53, 3.48, 4.66], "O227": [5.18, 3.63, 0.48], "O230": [-0.22, 2.41, 6.37], "O179": [0.68, 4.7, 5.12], "O73": [-5.37, 2.61, 3.64], "Ga3": [1.49, 6.26], "Zn55": [1.3, 3.67, 6.8], "O80": [3.22, 3.25, 6.94], "O127": [2.62, 1.04, 8.08], "Ga1": [4.51, 4.54, 6.6], "Ga12": [4.1, 1.73, 8.97], "O86": [4.9, 0.02, 9.34], "O77": [-5.48, 2.86, 8.99], "O122": [3.3, 2.75, 10.31]}}, "change of HSE06's formation energy in a cell of twice the area, eV": 0.38, "higher_forms_without_the_electronic_search": {"r²SCAN": [{"eV_higher": 0.23, "net_spin_moment_mu_B": 0, "new_bonds_angstrom": {"In21–O129": 2.31, "In31–O198": 2.18, "In31–O227": 2.33, "Zn59–O131": 2.18, "O74–Ga246": 1.83, "O100–Si161": 1.74, "O101–Ga246": 1.86, "O219–Ga246": 1.86, "O223–Ga246": 1.91}, "broken_bonds_angstrom": {"Ga16–O129": 2.8, "In31–O101": 2.62, "Zn59–O109": 2.57}}, {"eV_higher": 0.38, "net_spin_moment_mu_B": 0, "new_bonds_angstrom": {"Ga2–O133": 1.91, "In21–O129": 2.32, "In31–O227": 2.32, "Zn55–O80": 1.97, "Zn59–O131": 2.17, "O74–Ga246": 1.87, "O101–Ga246": 1.95, "O219–Ga246": 1.89, "O223–Ga246": 2.12}, "broken_bonds_angstrom": {"Ga2–O231": 2.73, "Ga12–O80": 2.68, "Ga16–O129": 2.64, "In31–O101": 2.69, "Zn55–O133": 3.09, "Zn59–O109": 2.57}}, {"eV_higher": 0.84, "net_spin_moment_mu_B": 0, "new_bonds_angstrom": {"In31–O227": 2.27, "In37–O66": 2.45, "Zn59–O131": 2.17, "O74–Ga246": 1.81, "O101–Ga246": 1.9, "O219–Ga246": 1.86, "O223–Ga246": 1.93}, "broken_bonds_angstrom": {"In31–O101": 3.0, "Zn59–O109": 2.74}}, {"eV_higher": 1.01, "net_spin_moment_mu_B": 0, "new_bonds_angstrom": {"Ga18–O179": 2.24, "Zn47–O103": 2.06, "Zn49–O238": 1.97, "Zn59–O131": 2.2, "O70–Ga246": 1.92, "O121–Ga246": 1.91, "O137–Ga246": 1.88, "O219–Ga246": 1.8}, "broken_bonds_angstrom": {"Ga8–O238": 2.64, "In22–O83": 2.87, "Zn42–O137": 3.97, "Zn49–O219": 2.89, "Zn59–O109": 2.66}}, {"eV_higher": 1.07, "net_spin_moment_mu_B": 0, "new_bonds_angstrom": {"Zn46–O88": 2.22, "Zn47–O103": 2.05, "Zn49–O238": 2.02, "Zn59–O131": 2.17, "O70–Ga246": 1.88, "O121–Ga246": 1.92, "O137–Ga246": 1.85, "O219–Ga246": 1.81}, "broken_bonds_angstrom": {"In22–O83": 2.97, "In37–O219": 2.6, "Zn42–O137": 3.96, "Zn49–O70": 2.3, "Zn57–O88": 2.63, "Zn57–O238": 3.17, "Zn59–O109": 2.71}}, {"eV_higher": 1.39, "net_spin_moment_mu_B": 0, "new_bonds_angstrom": {"Ga18–O179": 1.9, "In27–O63": 2.2, "Zn47–O69": 2.24, "Zn49–O238": 1.97, "Zn53–O92": 2.16, "Zn53–O139": 2.15, "O70–Ga246": 1.94, "O121–Ga246": 1.83, "O219–Ga246": 1.79, "O223–Ga246": 2.03}, "broken_bonds_angstrom": {"Ga8–O238": 2.99, "Ga18–O121": 2.98, "In25–O115": 2.75, "In27–O179": 2.83, "In37–O139": 2.8, "Zn49–O219": 2.99, "Zn51–O69": 2.7, "Zn53–O73": 3.28}}]}}, {"charge": "+2", "in_HSE06": {"net_spin_moment_mu_B": 1, "atoms": [{"atom": "Ga246", "bonds_angstrom": {"O219": 1.84, "O121": 2.0, "O70": 2.103}, "bond_angles_degrees": [98.9, 114.3, 120.2], "iao_charge": 0.76}, {"atom": "Ga8", "bonds_angstrom": {"O69": 1.847, "O85": 1.852, "O188": 1.86, "O70": 1.947}, "bond_angles_degrees": [92.9, 97.0, 97.0, 104.8, 127.8, 142.9], "iao_charge": 1.0, "iao_charge_in_the_clean_stack": 1.0}, {"atom": "O238", "bonds_angstrom": {"Zn49": 1.953, "Zn60": 1.988, "In27": 2.095, "Zn57": 2.154}, "bond_angles_degrees": [88.3, 93.3, 95.6, 118.4, 119.6, 140.8], "iao_charge": -1.18, "iao_charge_in_the_clean_stack": -1.06}, {"atom": "Zn49", "bonds_angstrom": {"O66": 1.901, "O238": 1.953, "O70": 2.008, "O72": 2.066}, "bond_angles_degrees": [89.7, 99.8, 108.8, 112.7, 117.6, 122.0], "iao_charge": 1.52, "iao_charge_in_the_clean_stack": 1.52}, {"atom": "O219", "bonds_angstrom": {"Ga246": 1.84, "Zn41": 1.921, "In37": 2.143}, "bond_angles_degrees": [105.5, 107.7, 141.7], "iao_charge": -0.94, "iao_charge_in_the_clean_stack": -1.18}, {"atom": "Zn53", "bonds_angstrom": {"O227": 1.91, "O135": 1.99, "O139": 2.088, "O92": 2.243}, "bond_angles_degrees": [84.6, 85.9, 94.2, 104.9, 107.9, 156.3], "iao_charge": 1.53, "iao_charge_in_the_clean_stack": 1.53}, {"atom": "O68", "bonds_angstrom": {"Ga2": 1.907, "In31": 2.147, "In39": 2.168}, "bond_angles_degrees": [88.8, 102.8, 140.5], "iao_charge": -0.89, "iao_charge_in_the_clean_stack": -0.94}, {"atom": "O73", "bonds_angstrom": {"Ga2": 1.845, "In25": 2.08, "In26": 2.412}, "bond_angles_degrees": [93.7, 96.5, 138.2], "iao_charge": -0.82, "iao_charge_in_the_clean_stack": -0.91}], "new_bonds_angstrom": {"In26–O73": 2.41, "Zn47–O103": 2.18, "Zn49–O238": 1.95, "Zn53–O92": 2.24, "Zn53–O139": 2.09, "O70–Ga246": 2.1, "O121–Ga246": 2.0, "O219–Ga246": 1.84}, "broken_bonds_angstrom": {"Ga8–O238": 2.9, "Zn49–O219": 3.14, "Zn53–O68": 2.52, "Zn53–O73": 2.68}, "largest_move_of_a_host_atom_angstrom": {"within 5 Å": 1.06, "beyond": 0.8}, "hirshfeld_spins": {"Ga246": 0.34, "O70": 0.1, "O219": 0.07, "O223": 0.06}, "hyperfine_couplings_MHz": [{"atom": "Ga246", "isotope": "Ga-69", "isotropic": 4649.7, "principal_values": [4613.0, 4614.9, 4721.0]}, {"atom": "In39", "isotope": "In-115", "isotropic": 286.3, "principal_values": [281.1, 281.3, 296.5]}, {"atom": "O70", "isotope": "O-17", "isotropic": -241.1, "principal_values": [-265.7, -228.9, -228.7]}, {"atom": "O219", "isotope": "O-17", "isotropic": -111.3, "principal_values": [-132.0, -100.9, -100.8]}], "localised_orbitals": [{"eV": 1.7, "spin": "up", "filling": 1.0, "share_on_the_near_atoms": 0.78, "largest_shares": {"Ga246": 0.33, "O70": 0.11, "O219": 0.08, "O223": 0.06}}], "included_correction_for_periodic_images_eV": 0.2, "near_atoms_angstrom": {"O223": [0.2, -1.43, -0.98], "O74": [-0.44, 0.86], "O219": [-1.09, -0.96, 1.77], "O125": [-1.61, 0.6, -1.6], "Si148": [-1.09, -0.89, -1.91], "Ga246": [0.29, -2.06, 1.26], "Si161": [1.8, -1.76, -1.37], "In37": [-1.48, 1.03, 2.47], "Zn41": [-2.61, -1.53, 0.74], "In21": [1.34, 2.4, 1.68], "O217": [2.17, 2.4, -0.27], "O61": [-2.25, -1.93, -1.36], "O231": [2.2, 0.78, 2.75], "O199": [-0.6, -1.01, -3.43], "In39": [3.29, -0.92, 1.63], "O201": [1.86, -1.77, -2.97], "O70": [1.95, -2.35, 2.52], "In31": [3.69, 1.15, -1.0], "O139": [-3.88, -0.08, 1.07], "O121": [-0.24, -3.98, 1.01], "O92": [-3.11, 2.71, -0.79], "O135": [-2.88, 2.56, 2.06], "O66": [-0.12, -0.41, 4.44], "O68": [4.35, 0.88, 1.02], "Zn49": [0.71, -2.08, 4.08], "Zn53": [-4.38, 1.94, 0.9], "Ga2": [4.06, 1.59, 2.77], "O72": [-0.65, -3.6, 3.72], "In26": [-4.53, -0.38, 3.07], "Ga8": [3.01, -3.78, 3.3], "O69": [1.85, -5.16, 2.9], "O227": [5.5, 3.45, 0.54], "O73": [-5.24, 1.89, 3.43], "O238": [1.41, -3.09, 5.61], "O85": [3.93, -2.98, 4.69], "O188": [4.54, -4.57, 2.6], "Zn60": [1.69, -1.5, 6.77], "In25": [-4.32, 2.13, 5.28], "In27": [-0.34, -4.22, 5.81], "Zn57": [3.25, -3.9, 6.37]}}, "change of HSE06's formation energy in a cell of twice the area, eV": 0.14}, {"charge": "+1", "formation_energy_eV": {"HSE06": -1.99, "HISS": -2.4, "r²SCAN": -1.36}, "in_HSE06": {"net_spin_moment_mu_B": 0, "atoms": [{"atom": "Ga246", "bonds_angstrom": {"O223": 1.881, "O74": 1.918, "O219": 1.94, "Si148": 2.351}, "bond_angles_degrees": [89.1, 101.6, 110.9, 112.1, 116.9, 121.7], "iao_charge": 0.68}, {"atom": "In39", "bonds_angstrom": {"O70": 2.049, "O236": 2.119, "O84": 2.249, "O68": 2.256, "O231": 2.271, "O223": 2.331}, "iao_charge": 1.22, "iao_charge_in_the_clean_stack": 1.23}, {"atom": "O101", "bonds_angstrom": {"Si161": 1.593, "In31": 2.208}, "bond_angles_degrees": [110.8], "iao_charge": -1.01, "iao_charge_in_the_clean_stack": -0.89}, {"atom": "Si148", "bonds_angstrom": {"O125": 1.604, "O199": 1.613, "O61": 1.685, "Ga246": 2.351}, "bond_angles_degrees": [98.2, 98.7, 110.3, 111.1, 113.1, 124.6], "iao_charge": 1.42, "iao_charge_in_the_clean_stack": 1.8}, {"atom": "O223", "bonds_angstrom": {"Si161": 1.667, "Ga246": 1.881, "In39": 2.331}, "bond_angles_degrees": [102.4, 123.7, 132.6], "iao_charge": -0.84, "iao_charge_in_the_clean_stack": -0.93}], "new_bonds_angstrom": {"In26–O236": 2.37, "In39–O223": 2.33, "O74–Ga246": 1.92, "Si148–Ga246": 2.35, "O219–Ga246": 1.94, "O223–Ga246": 1.88}, "broken_bonds_angstrom": {"In39–O101": 3.1, "Si148–O223": 3.61}, "largest_move_of_a_host_atom_angstrom": {"within 5 Å": 1.91, "beyond": 0.44}, "included_correction_for_periodic_images_eV": 0.09, "near_atoms_angstrom": {"Ga246": [0.0, 0.0, 0.0], "O223": [1.76, -0.66, 0.04], "O74": [-0.44, 1.72, 0.73], "O219": [-0.77, -0.84, 1.57], "Si148": [-1.26, -0.44, -1.93], "Zn41": [-2.33, -1.71, 0.74], "O125": [-2.15, 0.9, -1.94], "O61": [-2.11, -1.79, -1.39], "Si161": [2.43, -1.56, -1.19], "In37": [-1.72, 0.91, 2.46], "O217": [2.16, 2.4, -0.17], "In21": [1.25, 2.43, 1.76], "O201": [1.53, -1.7, -2.5], "O199": [-0.64, -0.7, -3.4], "Zn49": [0.23, -1.9, 2.99], "O231": [2.18, 0.78, 2.76], "O139": [-3.52, -0.17, 1.15], "In39": [3.32, -0.91, 1.75], "O70": [2.06, -2.32, 2.55], "In31": [3.81, 1.26, -0.96], "O101": [3.89, -0.92, -1.3], "O68": [4.41, 0.95, 1.11], "O236": [5.11, -1.82, 1.09], "O84": [4.54, -0.24, 3.52]}}, "change of HSE06's formation energy in a cell of twice the area, eV": 0.06, "higher_forms_without_the_electronic_search": {"r²SCAN": [{"eV_higher": 0.28, "net_spin_moment_mu_B": 0, "new_bonds_angstrom": {"In26–O73": 2.29, "In31–O227": 2.27, "Zn47–O70": 2.2, "Zn53–O92": 2.12, "Zn53–O139": 2.14, "O74–Ga246": 1.83, "O101–Ga246": 1.9, "O219–Ga246": 1.91, "O231–Ga246": 1.94}, "broken_bonds_angstrom": {"Ga2–O231": 2.87, "In21–O231": 2.59, "In31–O101": 2.96, "Zn53–O68": 2.5, "Zn53–O73": 2.81, "Zn59–O109": 2.62}}, {"eV_higher": 0.36, "net_spin_moment_mu_B": 0, "new_bonds_angstrom": {"In39–Ga246": 2.83, "O74–Ga246": 2.01, "O219–Ga246": 1.93, "O223–Ga246": 2.08}}, {"eV_higher": 0.47, "net_spin_moment_mu_B": 0, "new_bonds_angstrom": {"In39–Ga246": 2.78, "Zn49–O238": 2.14, "Zn53–O139": 2.22, "O74–Ga246": 2.04, "O219–Ga246": 1.88, "O223–Ga246": 2.13}, "broken_bonds_angstrom": {"Ga8–O238": 2.75, "Zn49–O219": 2.83}}, {"eV_higher": 0.78, "net_spin_moment_mu_B": 0, "new_bonds_angstrom": {"Ga13–O219": 2.05, "Zn41–Ga246": 2.4, "Zn47–O103": 2.04, "Zn60–O66": 2.15, "O70–Ga246": 2.07, "O121–Ga246": 2.01, "O137–Ga246": 1.9}, "broken_bonds_angstrom": {"Ga9–O103": 2.61, "In22–O83": 3.0, "Zn41–O61": 2.88, "Zn42–O137": 3.93}}, {"eV_higher": 1.81, "net_spin_moment_mu_B": 0, "new_bonds_angstrom": {"Zn47–O103": 1.92, "Zn47–Ga246": 2.38, "O70–Ga246": 1.97, "O137–Ga246": 1.95}, "broken_bonds_angstrom": {"Ga9–O103": 2.84, "Zn47–O137": 3.39}}]}}], "charges_tried_and_not_held": {"HSE06": {"0": "an electron lay in the stack's own empty states, wholly or in part"}, "r²SCAN": {"0": "an electron lay in the stack's own empty states, wholly or in part"}}, "agreement_of_the_functionals": {"formation_energies_of_one_sign": "3 of 3"}, "run_times": ["r²SCAN relaxation in our DFT code, 42 runs (245 to 246 atoms): 64 to 1,179 s each on 16 vCPUs (AMD EPYC, AMD EPYC 9755, Intel Xeon, Intel Xeon 6975P-C, Intel Xeon Platinum 8488C).", "search of the defect's forms with the learned potential PET-MAD, 2 runs (246 atoms): 216 to 300 s each on 16 vCPUs (Intel Xeon).", "r²SCAN single point with a search for lower states in our DFT code, 6 runs (245 to 246 atoms): 119 to 394 s each on 16 vCPUs (AMD EPYC, Intel Xeon, Intel Xeon 6975P-C).", "r²SCAN rough single points on the proposed forms in our DFT code, 6 runs (246 atoms): 121 to 554 s each on 16 vCPUs (Intel Xeon).", "relaxations with a learned potential, and not DFT, 5 runs (246 atoms): 11 to 19 s each on one shared H100.", "HSE06 relaxation in our DFT code, 3 runs (245 to 246 atoms): 379 to 1,207 s each on 16 vCPUs (AMD EPYC, Intel Xeon).", "HSE06 single point with a search for lower states in our DFT code (245 atoms): 36 s on one H200.", "HSE06 relaxation in our DFT code, 2 runs (246 atoms): 477 to 972 s each on 32 vCPUs (AMD EPYC).", "HSE06 single point with a search for lower states in our DFT code, 4 runs (246 atoms): 1,315 to 2,625 s each on 32 vCPUs (Intel Xeon).", "HISS single point with a search for lower states in our DFT code, 3 runs (246 atoms): 829 to 1,688 s each on 32 vCPUs (Intel Xeon).", "HISS single point with a search for lower states in our DFT code (245 atoms): 61 s on one H200.", "TASK single point with a search for lower states in our DFT code, 4 runs (245 to 246 atoms): 170 to 662 s each on 16 vCPUs (AMD EPYC, Intel Xeon).", "HSE06 relaxation in our DFT code (490 atoms): 28 s on one H200.", "HSE06 relaxation in our DFT code, 3 runs (491 atoms): 47 to 160 s each on one H100."]}